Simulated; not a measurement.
{"formula": "CaLaCo4B4", "space_group": "P4/mmm", "property": "dilute substitutional solute", "of": {"solute": "O", "on_the_site_of": "B"}, "method": {"name": "r²SCAN supercell, relaxed in a fixed cell and corrected for its strain", "program": "dft", "known_error": "In pure non-magnetic metals, plain r²SCAN missed 22 measured heats of solution by 0.13 eV on average and up to 0.5, 32 changes of volume by 0.6 Å³ and up to 3.8, with transition metals' the worst, and 18 bindings with a vacancy by 0.07 eV and up to 0.2, and all three heats at saturation were 0.3 to 0.7 eV too high; no compound was checked."}, "notes": ["One atom of O took the place of one of B in a supercell of 80 atoms that repeats every 10.1 Å, and the atoms were relaxed in the fixed cell. Each of two unlike sites was calculated.", "An element's sites are numbered in the order in which the structure lists them.", "The remaining notes are on the crystal's structure and ground state.", "r²SCAN puts the magnetic metals Cr, Fe and Co too low in energy beside many of their compounds, so one that has been made can seem unstable, most of all where that element is among its competing phases."], "values": {"replaces": "B", "site": ["B", "2h", 0.5, 0.5, 0.1644], "heat_of_solution_from_its_element_eV": -1.74, "chemical_potential_of_the_replaced_atom_for_that_heat_from_its_element_eV": -0.79, "heat_of_solution_at_saturation_eV": 4.44, "change_of_volume_Å3_per_solute_atom": -3.9}, "structure": {"cell": {"a": 3.567, "c": 10.045}, "sites": [["Ca", "1a", 0, 0, 0], ["La", "1d", 0.5, 0.5, 0.5], ["Co", "4i", 0, 0.5, 0.2436], ["B", "2g", 0, 0, 0.3266], ["B", "2h", 0.5, 0.5, 0.1644]], "relaxed_in": "r²SCAN", "starting_structure": "a guess, made by putting other elements into another crystal's structure, and relaxing or resizing it with learned potentials"}, "ground_state": {"method": "r²SCAN", "program": "dft", "energy_above_hull_meV_per_atom": 3, "magnetic_order": "none"}, "notes_on_the_results": {"notes": ["Its heat of solution on B2 is −1.74 eV, counted from O₂ molecules, so dissolving it gives off heat. That is for the growth of the host that favours the solute most, with a chemical potential, counted from the element at 0 K, of −0.79 eV for B, in equilibrium with elemental Co, solid CaCo₂B₂ from OQMD and solid CaCoB from OQMD. The heat would be −1.54 eV on B1. At saturation the heat on B2 is 4.44 eV, with chemical potentials, counted from the elements at 0 K, of −6.06 eV for O and −0.68 eV for B, in equilibrium with elemental Co, solid CaCo₂B₂ from OQMD, solid CaO from the Materials Project and solid CaCo₄B₄ from OQMD. That heat depends on how stable solid CaCo₂B₂ and solid CaCo₄B₄ really are, for which only a predicted structure was used. The higher the heat at saturation, the less dissolves there. The other elements' sites weren't calculated, and may be cheaper.", "With the O on B2, relaxing moves the nearest atoms: 4 Co by 0.05 Å inwards. The O ends 0.15 Å off the site, and as nearest neighbours has 4 Co at 1.97 Å. By the cell's stress and the host's bulk modulus, each atom of O would shrink the crystal by 3.9 Å³, or 30% of a mean atom's volume. This state has no moments, and no run started with one on the solute.", "On B1 the O would change the volume by −4.0 Å³, and has 4 Co at 2.03 Å.", "No site between the atoms was calculated. Each cell was relaxed again after the O had been pushed 0.3 Å off its place, so that no symmetry could hold it. That gained no more than 0.02 eV. A lower form may still have been missed. Zero-point motion and the entropy of vibrations are left out."]}, "run_times": {"this_property": ["Choice of a supercell: 2 s on 16 vCPUs (AMD EPYC).", "r²SCAN single point, 3 runs (10 atoms, 1,176 k-points): 22 to 33 s each on 4 vCPUs (Intel Xeon), summing to 77 s.", "r²SCAN single point, 4 runs (80 atoms): from 61 s to 2.9 min (both of those: 147 k-points) on 16 vCPUs, summing to 7.7 min.", "r²SCAN relaxation in a fixed cell, 6 runs (80 atoms, 16 k-points): from 31 s (5 steps) to 1.7 min (6 steps) on 16 vCPUs (Intel Xeon), summing to 6.2 min.", "Together these used 3.8 vCPU-hours.", "Its runs, timed or not, include those on the perfect crystal, but not any shared ones behind its elements' energies and its competing phases."]}}